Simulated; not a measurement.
{"material": "amorphous SiO₂/largely crystalline HfO₂ with an oxide layer of 50% Al and 50% Y", "family": "dipole layers between amorphous silica and largely crystalline hafnia", "design": {"dopant": "Y", "codopant": "Al", "share": 50}, "added_cations_1e14_per_cm2": {"Al": 3.63, "Y": 3.63}, "method": "Learned potentials made this structure. NEP89 quenched the two films, and PET-MAD relaxed them, and then, with every mass set to 25 u, melted the middle of the stack at 5000 K, held it at 3200 K for 4.5 ps, cooled it to 1400 K in 9 ps and then to 100 K, and relaxed it. r²SCAN at 500 eV (PAW, Γ point, dipole correction) then relaxed it for up to 12 steps, towards 0.12 eV/Å. Atoms tagged 0 stayed where the potentials put them, and those tagged 2 moved as one body. The undoped stacks' and crystalline oxides' values were calculated beforehand in the DFT code, with the same PAW files. A threshold shift is the vacuum step of a blank, which is the same stack with a layer of HfO₂, less this stack's.", "check_against_measurements": "This method missed its check: for six elements, differences between mean shifts were 0.32 V off, where 0.25 was allowed and predicting no change gives 0.44. That supports a large change's direction, and not its size. The other quantities are unchecked. Measured with Al alone, in other stacks: +40 mV for each 10¹⁴/cm² (Suarez-Segovia et al., IEEE Electron Device Letters), and +0.12 V for 0.56 nm of its oxide (Zheng et al., IEEE Transactions on Electron Devices, 2022). Measured with Y alone, in other stacks: −0.14 V for 0.1 nm of its oxide, and −0.22 V for 0.7 nm (Zheng et al., IEEE Transactions on Electron Devices, 2022).", "limits": "There is no silicon channel, gate metal or fixed charge, and the layer was put at the interface by hand. The potentials have no explicit long-range electrostatics. PET-MAD's energies favour large dipoles more than r²SCAN's do, so it probably exaggerates differences between layers. The slab's free faces can set its gap. The melt's height is fixed by an assumed volume for each oxide, which the added thickness mostly repeats.", "note": "This is one small glass. Its step scatters from glass to glass by 0.6 to 1.2 V, depending on the layer, so only the mean of many is a prediction. A state's shares are as the DFT code divides it among the atoms, and another division would give other shares.", "zero_of_the_shifts": "The blank only adds HfO₂ to HfO₂, which should shift nothing, yet its vacuum step lies 0.26 ± 0.05 V from that of the stack with no layer, for an unknown cause. So the zero of these shifts is unsure by about that much, and those from the blank were mostly more negative than the measured ones. This layer's mean shift is negative from the blank and positive from the stack with no layer, so the calculation doesn't show which way it moves a threshold.", "threshold_shift_of_all_cells_V": {"mean": -0.181, "standard_error": 0.07, "cells": 128, "mean_from_the_stack_with_no_layer": 0.084}, "r2SCAN": {"vacuum_step_hafnia_less_silica_eV": -2.059, "slab_gap_eV": 3.796, "highest_filled_state_shares": {"Si": 0.03, "O": 0.96, "Hf": 0.0, "Y": 0.01, "Al": 0.0}, "lowest_empty_state_shares": {"Si": 0.0, "O": 0.39, "Hf": 0.6, "Y": 0.0, "Al": 0.0}, "threshold_shift_V": 0.28, "largest_force_left_eV_per_angstrom": 0.1, "dopants": {"Al": {"effective_coordination_number": 4.03, "oxygen_bond_angstrom": 1.774, "share_of_its_oxygens_on_Si": 0.4, "share_of_its_oxygens_on_Hf": 0.47}, "Y": {"effective_coordination_number": 4.56, "oxygen_bond_angstrom": 2.219, "share_of_its_oxygens_on_Si": 0.65, "share_of_its_oxygens_on_Hf": 0.18}}, "Si_O_Si_bridges": 42, "oxygens_on_one_Si": 12, "O_O_bonds": 0}, "structure_from_the_learned_potentials": {"cell_angstrom": [10.5, 10.5, 29.0], "elements": "Si O O Si O O O O O O O O O O Si O O O O Si O Si O Si O O O Si O O Si O Si Si O O O O O Si O O Si Si Si Si Si O O O O O O Si Si O O O Si Si Si Si O O O O O O Si Si O O O O O Hf O O Hf Hf O O O Hf Hf O Hf O Hf O O Hf O O O O O O O O O O Hf Hf O Hf O Hf Hf Hf O O Hf O O O O O O O O Hf O O O O O O Hf O O Hf O Hf Hf O Hf O Hf Hf Hf O O O Y Al Al O O O Al O Y O O Y O O O O O O Y Al", "tags": "01100000110010110111111101010010011001101110101111100110110000110000011012222112121222122211122222122121112111112111221112112121122211112221212211111111111111111111", "positions_angstrom": [[5.218, 5.362, 8.091], [1.536, 6.225, 11.377], [8.345, 3.792, 9.343], [4.324, 3.213, 6.202], [1.137, 1.319, 6.018], [6.629, 0.207, 6.221], [0.399, 10.289, 8.172], [4.559, 6.758, 7.532], [2.84, 4.232, 10.257], [2.785, 4.602, 12.989], [2.836, 3.386, 5.561], [2.194, 7.564, 6.748], [0.684, 8.333, 10.223], [7.838, 1.337, 8.338], [1.825, 3.146, 9.526], [9.66, 6.051, 10.212], [4.456, 1.588, 6.331], [8.742, 8.92, 9.65], [7.033, 7.046, 11.147], [9.294, 2.288, 12.402], [5.614, 5.418, 9.606], [4.614, 9.672, 9.481], [4.079, 0.023, 10.707], [6.671, 3.343, 12.023], [0.028, 6.51, 5.6], [8.301, 3.699, 12.379], [10.154, 7.907, 7.753], [0.202, 7.009, 11.07], [5.563, 3.87, 5.326], [4.366, 4.037, 7.625], [2.874, 0.849, 11.423], [4.326, 9.26, 6.38], [7.028, 4.199, 6.028], [9.634, 4.752, 9.195], [9.877, 7.374, 12.46], [3.38, 8.829, 8.744], [7.637, 2.713, 6.236], [5.934, 8.778, 9.824], [6.005, 2.683, 13.286], [1.472, 2.885, 6.297], [4.133, 6.361, 11.434], [7.458, 9.465, 11.951], [7.391, 8.668, 10.59], [0.607, 7.782, 6.43], [2.841, 5.288, 11.564], [0.201, 0.11, 6.551], [0.146, 0.097, 15.527], [6.208, 4.918, 12.053], [3.367, 1.85, 12.549], [2.094, 10.148, 12.232], [0.337, 9.323, 16.486], [1.792, 2.91, 7.888], [9.182, 0.542, 6.24], [5.67, 6.083, 11.044], [7.985, 2.251, 9.724], [9.522, 5.233, 7.65], [6.61, 2.507, 10.625], [2.042, 1.692, 10.25], [10.381, 8.952, 8.986], [7.81, 1.194, 6.736], [5.103, 0.162, 6.773], [3.623, 8.076, 7.319], [0.363, 3.839, 9.695], [9.07, 1.719, 10.843], [5.194, 0.178, 8.38], [0.514, 9.245, 5.716], [6.644, 5.122, 7.323], [0.252, 3.848, 5.824], [9.777, 5.136, 6.062], [2.342, 9.738, 13.809], [8.443, 1.4, 13.481], [8.309, 4.967, 5.34], [5.394, 9.886, 17.976], [5.461, 8.409, 21.849], [5.462, 5.69, 21.664], [1.964, 6.944, 23.246], [1.963, 5.691, 21.664], [3.333, 2.5, 16.166], [9.063, 5.867, 19.525], [5.459, 1.689, 23.238], [5.636, 2.17, 17.752], [3.709, 0.396, 23.602], [3.766, 9.792, 20.048], [7.21, 9.526, 22.135], [0.211, 4.282, 22.152], [1.958, 3.164, 21.856], [3.711, 8.403, 18.254], [7.207, 2.836, 23.672], [8.958, 1.689, 23.24], [8.96, 3.167, 21.859], [7.06, 1.852, 20.01], [3.772, 3.338, 17.95], [0.402, 1.748, 19.216], [7.21, 8.091, 23.668], [1.954, 0.44, 21.651], [8.965, 5.695, 21.671], [8.957, 0.442, 21.652], [1.963, 8.411, 21.848], [1.93, 7.283, 18.042], [0.208, 2.835, 23.674], [5.459, 0.438, 21.65], [9.503, 6.71, 14.938], [3.71, 4.279, 22.145], [0.024, 3.019, 17.747], [0.112, 4.519, 19.952], [5.495, 5.804, 19.582], [3.712, 8.092, 23.667], [1.896, 5.752, 19.485], [7.114, 3.695, 17.491], [0.328, 8.596, 18.327], [9.124, 7.399, 17.873], [5.275, 4.699, 17.893], [5.462, 6.942, 23.247], [10.448, 1.574, 16.271], [8.649, 2.506, 18.227], [3.589, 1.815, 19.28], [7.207, 0.394, 23.607], [3.714, 5.647, 23.619], [3.862, 7.019, 19.664], [7.514, 3.265, 15.676], [1.478, 0.444, 14.627], [3.712, 9.527, 22.131], [7.298, 4.656, 19.85], [4.795, 7.463, 16.88], [7.212, 5.648, 23.625], [2.283, 9.894, 17.983], [8.962, 8.413, 21.857], [0.391, 9.75, 20.005], [8.771, 0.958, 19.615], [5.461, 3.163, 21.853], [0.219, 5.648, 23.628], [1.957, 1.689, 23.239], [7.18, 5.801, 16.478], [5.482, 0.785, 19.538], [7.35, 8.806, 18.188], [7.124, 9.866, 19.994], [0.212, 9.529, 22.133], [0.206, 0.394, 23.608], [8.964, 6.946, 23.253], [2.042, 0.525, 19.595], [7.21, 4.281, 22.15], [7.203, 8.593, 16.215], [3.708, 2.836, 23.668], [0.216, 8.092, 23.667], [8.064, 6.059, 13.098], [8.871, 6.267, 16.511], [10.413, 8.037, 14.135], [8.948, 10.013, 18.243], [9.346, 4.857, 17.566], [9.65, 9.696, 14.447], [7.143, 2.098, 14.467], [6.998, 7.149, 19.299], [4.567, 0.6, 16.083], [3.791, 9.86, 14.493], [1.594, 8.33, 14.043], [7.444, 9.568, 14.085], [6.438, 0.664, 15.138], [0.25, 2.67, 12.879], [0.203, 7.024, 19.815], [6.635, 7.236, 14.108], [1.838, 4.196, 17.975], [3.662, 4.51, 19.954], [2.175, 2.789, 13.932], [6.197, 7.162, 15.842]]}, "structure_after_r2SCAN": {"cell_angstrom": [10.5, 10.5, 29.0], "elements": "Si O O Si O O O O O O O O O O Si O O O O Si O Si O Si O O O Si O O Si O Si Si O O O O O Si O O Si Si Si Si Si O O O O O O Si Si O O O Si Si Si Si O O O O O O Si Si O O O O O Hf O O Hf Hf O O O Hf Hf O Hf O Hf O O Hf O O O O O O O O O O Hf Hf O Hf O Hf Hf Hf O O Hf O O O O O O O O Hf O O O O O O Hf O O Hf O Hf Hf O Hf O Hf Hf Hf O O O Y Al Al O O O Al O Y O O Y O O O O O O Y Al", "tags": "01100000110010110111111101010010011001101110101111100110110000110000011012222112121222122211122222122121112111112111221112112121122211112221212211111111111111111111", "positions_angstrom": [[5.218, 5.362, 8.091], [1.575, 6.181, 11.319], [8.363, 3.769, 9.358], [4.324, 3.213, 6.202], [1.137, 1.319, 6.018], [6.629, 0.207, 6.221], [0.399, 10.289, 8.172], [4.559, 6.758, 7.532], [2.882, 4.212, 10.223], [2.763, 4.497, 12.935], [2.836, 3.386, 5.561], [2.194, 7.564, 6.748], [0.726, 8.301, 10.17], [7.838, 1.337, 8.338], [1.857, 3.132, 9.512], [9.672, 6.005, 10.23], [4.456, 1.588, 6.331], [8.766, 8.89, 9.595], [7.067, 6.992, 11.013], [9.306, 2.112, 12.316], [5.558, 5.363, 9.61], [4.648, 9.629, 9.445], [4.206, -0.019, 10.705], [6.697, 3.256, 11.974], [0.028, 6.51, 5.6], [8.345, 3.543, 12.33], [10.154, 7.907, 7.753], [0.255, 6.993, 11.023], [5.563, 3.87, 5.326], [4.366, 4.037, 7.625], [2.94, 0.775, 11.34], [4.326, 9.26, 6.38], [7.028, 4.199, 6.028], [9.653, 4.722, 9.186], [9.9, 7.384, 12.362], [3.38, 8.829, 8.744], [7.637, 2.713, 6.236], [5.938, 8.66, 9.648], [5.997, 2.628, 13.231], [1.472, 2.885, 6.297], [4.18, 6.29, 11.5], [7.347, 9.483, 11.741], [7.376, 8.6, 10.444], [0.607, 7.782, 6.43], [2.868, 5.24, 11.54], [0.201, 0.11, 6.551], [0.288, -0.199, 15.254], [6.312, 4.838, 11.953], [3.409, 1.687, 12.552], [2.098, 10.032, 12.0], [0.398, 8.811, 15.991], [1.792, 2.91, 7.888], [9.182, 0.542, 6.24], [5.7, 6.035, 11.035], [8.009, 2.217, 9.698], [9.522, 5.233, 7.65], [6.634, 2.417, 10.589], [2.127, 1.675, 10.209], [10.381, 8.952, 8.986], [7.81, 1.194, 6.736], [5.103, 0.162, 6.773], [3.623, 8.076, 7.319], [0.387, 3.815, 9.7], [9.13, 1.63, 10.741], [5.194, 0.178, 8.38], [0.514, 9.245, 5.716], [6.644, 5.122, 7.323], [0.252, 3.848, 5.824], [9.777, 5.136, 6.062], [2.448, 9.446, 13.492], [8.395, 1.188, 13.292], [8.309, 4.967, 5.34], [5.419, 9.548, 17.575], [5.508, 7.998, 21.415], [5.509, 5.28, 21.231], [2.011, 6.534, 22.812], [2.01, 5.28, 21.231], [3.349, 2.208, 15.86], [9.106, 5.505, 19.122], [5.506, 1.278, 22.804], [5.651, 1.832, 17.427], [3.756, -0.014, 23.169], [3.781, 9.375, 19.615], [7.257, 9.116, 21.701], [0.258, 3.871, 21.718], [2.006, 2.754, 21.422], [3.746, 8.063, 17.846], [7.255, 2.426, 23.238], [9.005, 1.279, 22.807], [9.008, 2.757, 21.426], [7.108, 1.473, 19.594], [3.832, 2.997, 17.628], [0.458, 1.379, 18.938], [7.257, 7.68, 23.235], [2.002, 0.03, 21.218], [9.012, 5.285, 21.237], [9.005, 0.032, 21.218], [2.01, 8.001, 21.414], [1.981, 6.938, 17.618], [0.256, 2.425, 23.24], [5.506, 0.028, 21.217], [9.637, 6.422, 14.691], [3.758, 3.868, 21.711], [0.108, 2.728, 17.521], [0.155, 4.108, 19.526], [5.529, 5.495, 19.154], [3.76, 7.682, 23.233], [1.968, 5.417, 19.064], [7.134, 3.296, 17.277], [0.35, 8.197, 17.91], [9.134, 7.045, 17.523], [5.304, 4.369, 17.503], [5.509, 6.532, 22.814], [10.607, 1.213, 16.079], [8.749, 2.176, 17.938], [3.616, 1.433, 18.922], [7.255, -0.016, 23.174], [3.761, 5.237, 23.186], [3.863, 6.645, 19.256], [7.689, 2.926, 15.505], [1.712, 0.113, 14.494], [3.759, 9.117, 21.697], [7.333, 4.28, 19.387], [4.937, 7.101, 16.593], [7.259, 5.237, 23.191], [2.328, 9.57, 17.508], [9.009, 8.003, 21.423], [0.448, 9.339, 19.573], [8.835, 0.57, 19.204], [5.508, 2.753, 21.419], [0.266, 5.238, 23.194], [2.005, 1.278, 22.805], [7.24, 5.492, 16.138], [5.521, 0.424, 19.122], [7.38, 8.44, 17.801], [7.184, 9.507, 19.574], [0.26, 9.119, 21.699], [0.253, -0.016, 23.174], [9.011, 6.536, 22.819], [2.081, 0.138, 19.168], [7.258, 3.871, 21.716], [7.258, 8.306, 15.851], [3.756, 2.426, 23.235], [0.263, 7.682, 23.233], [8.264, 5.897, 12.798], [8.926, 5.884, 16.172], [10.519, 7.88, 14.094], [9.015, 9.64, 17.808], [9.461, 4.535, 17.231], [9.748, 9.588, 14.142], [7.121, 1.86, 14.302], [7.05, 6.805, 18.969], [4.457, 0.26, 15.663], [3.952, 9.448, 14.058], [1.685, 8.054, 13.696], [7.516, 9.392, 13.823], [6.395, 0.407, 14.887], [0.252, 2.44, 12.856], [0.268, 6.636, 19.395], [6.749, 6.999, 13.762], [1.911, 3.896, 17.598], [3.72, 4.13, 19.555], [2.18, 2.675, 13.857], [6.288, 6.845, 15.46]]}, "run_times": ["melt and quench of 2 cells with the learned potential PET-MAD, 64 runs (164 atoms): 1,967 to 5,320 s each on 4 vCPUs (AMD EPYC, Intel Xeon).", "r²SCAN relaxation, 128 runs (164 atoms): 101 to 835 s each on 16 vCPUs (AMD EPYC, Intel Xeon).", "HSE06 single point, 4 runs (164 atoms): 487 to 615 s each on 16 vCPUs (AMD EPYC)."]}